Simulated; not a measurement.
{"material": "amorphous SiO₂/largely crystalline HfO₂ with an oxide layer of 75% Sr and 25% Ho", "family": "dipole layers between amorphous silica and largely crystalline hafnia", "design": {"dopant": "Sr", "codopant": "Ho", "share": 25}, "added_cations_1e14_per_cm2": {"Ho": 1.81, "Sr": 5.44}, "method": "Learned potentials made this structure. NEP89 quenched the two films, and PET-MAD relaxed them, and then, with every mass set to 25 u, melted the middle of the stack at 5000 K, held it at 3200 K for 4.5 ps, cooled it to 1400 K in 9 ps and then to 100 K, and relaxed it. r²SCAN in our DFT code at 500 eV (PAW, Γ point, dipole correction) then relaxed it for up to 12 steps, towards 0.12 eV/Å. Atoms tagged 0 stayed where the potentials put them, and those tagged 2 moved as one body. The undoped stacks' and crystalline oxides' values were calculated beforehand in our DFT code, with the same PAW files. A threshold shift is the vacuum step of a blank, which is the same stack with a layer of HfO₂, less this stack's. The learned potential is poor for open 4f shells, so it melted Y in place of Ho, and only the DFT relaxation tells the two apart. There Ho is trivalent, with its 4f electrons held in the core, so their levels are left out of the gap.", "check_against_measurements": "This method missed its check: for six elements, differences between mean shifts were 0.32 V off, where 0.25 was allowed and predicting no change gives 0.44. That supports a large change's direction, and not its size. The other quantities are unchecked. No measured shift was compared for Ho. Measured with Sr alone, in other stacks: the most negative of five caps of unknown dose (Kirsch et al., Applied Physics Letters, 2008), whose shifts were 0.25 to 0.6 V in size (Sivasubramani et al., VLSI Symposium 2007).", "limits": "There is no silicon channel, gate metal or fixed charge, and the layer was put at the interface by hand. The potentials have no explicit long-range electrostatics. PET-MAD's energies favour large dipoles more than r²SCAN's do, so it probably exaggerates differences between layers. The slab's free faces can set its gap. The melt's height is fixed by an assumed volume for each oxide, which the added thickness mostly repeats.", "note": "This is one small glass. Its step scatters from glass to glass by 0.6 to 1.2 V, depending on the layer, so only the mean of many is a prediction. A state's shares are as our DFT code divides it among the atoms, and another division would give other shares.", "caution": "Some of these results are doubtful; see the notes after them.", "zero_of_the_shifts": "The blank only adds HfO₂ to HfO₂, which should shift nothing, yet its vacuum step lies 0.26 ± 0.05 V from that of the stack with no layer, for an unknown cause. So the zero of these shifts is unsure by about that much, and those from the blank were mostly more negative than the measured ones.", "threshold_shift_of_all_cells_V": {"mean": -0.954, "standard_error": 0.081, "cells": 128, "mean_from_the_stack_with_no_layer": -0.689}, "r2SCAN": {"vacuum_step_hafnia_less_silica_eV": -0.344, "slab_gap_eV": 3.661, "highest_filled_state_shares": {"Si": 0.02, "O": 0.95, "Hf": 0.01, "Sr": 0.02, "Ho": 0.0}, "lowest_empty_state_shares": {"Si": 0.11, "O": 0.6, "Hf": 0.02, "Sr": 0.14, "Ho": 0.13}, "threshold_shift_V": -1.748, "largest_force_left_eV_per_angstrom": 0.049, "dopants": {"Ho": {"effective_coordination_number": 5.35, "oxygen_bond_angstrom": 2.258, "share_of_its_oxygens_on_Si": 0.83, "share_of_its_oxygens_on_Hf": 0.33}, "Sr": {"effective_coordination_number": 4.92, "oxygen_bond_angstrom": 2.504, "share_of_its_oxygens_on_Si": 0.82, "share_of_its_oxygens_on_Hf": 0.29}}, "Si_O_Si_bridges": 38, "oxygens_on_one_Si": 20, "O_O_bonds": 0}, "structure_from_the_learned_potentials": {"cell_angstrom": [10.5, 10.5, 29.0], "elements": "Si O Si Si Si O O O O Si O O Si O O O O O Si O O Si O O Si Si O Si O Si O O O O Si O O Si O Si O O O Si Si O Si Si Si O Si O O O Si O O O O O O O O Si O O O O O Si O O O Hf Hf Hf Hf Hf Hf O Hf O Hf O O O O O Hf Hf O O O O Hf O O O Hf O O O O O Hf O O O O Hf Hf Hf Hf O O O O O O O O Hf O Hf O O O Hf O O O O Hf O O O O Hf O Hf O O Hf O Sr O O O O O O Sr Sr O Sr Sr O Sr Ho O Ho", "tags": "11110110001110111110001100100110001001000111100100111100011001000011011112122121111121212221122221111212121121221211221111211221112211222222122211111111111111111", "positions_angstrom": [[5.7, 8.766, 10.904], [9.333, 9.917, 12.519], [8.33, 4.068, 15.293], [2.57, 7.832, 9.356], [8.864, 7.868, 6.318], [0.064, 2.048, 12.137], [2.019, 7.679, 10.806], [5.533, 2.681, 6.655], [7.373, 4.471, 6.016], [2.384, 2.802, 8.871], [8.613, 2.893, 16.364], [9.298, 3.896, 10.369], [4.683, 5.88, 11.719], [10.433, 10.126, 8.546], [4.956, 10.21, 10.527], [8.72, 1.228, 9.707], [8.758, 8.104, 10.586], [3.306, 1.618, 9.648], [7.858, 7.515, 9.358], [9.747, 3.645, 5.367], [7.304, 3.575, 8.46], [9.928, 2.061, 5.747], [6.506, 6.116, 17.842], [2.052, 7.405, 16.16], [4.35, 5.27, 8.775], [6.373, 3.944, 7.166], [3.118, 9.376, 9.102], [0.784, 9.171, 7.534], [3.167, 4.187, 8.656], [1.714, 5.442, 12.951], [1.921, 4.716, 14.433], [6.188, 0.344, 5.637], [8.029, 0.079, 7.482], [1.421, 7.861, 8.22], [0.196, 3.212, 11.079], [2.064, 2.247, 7.408], [4.922, 0.519, 7.989], [5.89, 3.696, 13.565], [10.311, 8.581, 6.397], [8.949, 4.845, 6.148], [3.718, 6.763, 8.855], [0.84, 4.501, 11.893], [6.842, 9.446, 11.834], [8.571, 4.502, 9.031], [3.988, 0.174, 9.272], [1.906, 10.106, 6.851], [2.13, 1.106, 6.274], [8.332, 8.772, 12.08], [5.07, 1.144, 6.489], [5.334, 5.141, 7.507], [6.88, 0.115, 16.649], [8.157, 7.582, 13.135], [4.434, 3.281, 14.058], [7.925, 5.887, 9.618], [7.746, 10.481, 5.876], [3.649, 1.097, 5.691], [9.071, 6.394, 5.643], [4.999, 5.101, 10.283], [6.704, 4.255, 14.934], [9.815, 1.931, 7.376], [0.899, 1.515, 5.276], [4.652, 7.534, 15.946], [9.45, 4.824, 7.705], [9.256, 0.728, 8.315], [8.181, 7.773, 7.803], [7.981, 8.925, 5.437], [3.185, 5.569, 12.253], [6.798, 2.677, 12.717], [8.751, 1.072, 5.159], [3.263, 8.259, 15.361], [6.373, 8.14, 9.561], [1.086, 2.957, 9.763], [0.173, 1.04, 18.112], [7.078, 9.196, 23.412], [5.232, 7.681, 18.162], [8.828, 6.612, 22.313], [5.326, 1.361, 22.31], [3.6, 5.029, 19.701], [5.326, 6.61, 22.314], [5.234, 3.897, 19.98], [6.889, 5.157, 19.598], [7.916, 0.418, 17.932], [8.868, 2.248, 18.257], [3.58, 6.309, 18.141], [1.825, 10.491, 23.781], [8.827, 1.179, 20.159], [0.081, 5.204, 21.833], [1.82, 6.447, 20.154], [0.077, 9.199, 23.412], [1.826, 6.611, 22.317], [0.074, 10.453, 21.828], [1.697, 1.137, 20.195], [1.91, 3.926, 19.914], [3.575, 10.448, 21.826], [0.077, 3.947, 23.414], [7.078, 2.474, 22.022], [1.824, 2.797, 23.838], [5.302, 6.456, 20.139], [1.22, 0.143, 16.415], [3.541, 8.851, 18.165], [8.787, 5.832, 20.047], [8.828, 8.048, 23.84], [8.943, 9.012, 19.86], [5.326, 10.489, 23.783], [7.347, 10.089, 19.789], [0.078, 7.729, 22.022], [3.648, 3.616, 18.012], [1.845, 2.063, 16.48], [8.825, 10.49, 23.787], [3.663, 10.125, 19.742], [8.828, 1.361, 22.312], [3.577, 9.197, 23.411], [0.139, 10.136, 19.666], [1.827, 8.051, 23.841], [5.446, 1.077, 20.13], [10.363, 3.52, 18.603], [7.079, 10.447, 21.827], [3.576, 7.723, 22.025], [5.559, 9.073, 19.683], [0.598, 9.133, 17.75], [1.84, 9.064, 19.988], [5.198, 2.338, 18.563], [0.076, 2.481, 22.019], [1.834, 2.416, 18.542], [2.899, 9.835, 15.719], [7.078, 7.724, 22.023], [8.824, 5.239, 23.784], [1.889, 7.654, 18.377], [8.834, 5.599, 15.596], [0.359, 0.444, 14.703], [5.327, 2.797, 23.837], [3.573, 5.196, 21.831], [0.187, 5.185, 19.665], [9.138, 3.571, 13.981], [7.074, 5.198, 21.829], [3.576, 2.474, 22.023], [5.325, 5.238, 23.786], [3.576, 3.946, 23.414], [8.828, 2.798, 23.84], [1.824, 1.363, 22.309], [7.228, 3.296, 18.729], [5.327, 8.048, 23.837], [7.077, 3.945, 23.412], [1.827, 5.24, 23.793], [8.873, 5.465, 12.425], [0.612, 6.572, 13.366], [5.815, 1.313, 16.932], [5.774, 5.197, 12.736], [3.121, 8.071, 13.801], [7.625, 0.098, 15.226], [6.443, 9.087, 17.105], [7.083, 7.492, 15.311], [4.134, 4.994, 15.971], [0.52, 6.129, 17.905], [2.192, 2.313, 14.079], [6.706, 1.684, 10.57], [3.485, 1.119, 18.459], [1.222, 8.861, 12.638], [9.034, 1.237, 13.802], [4.965, 7.498, 11.594], [0.498, 5.974, 15.675]]}, "structure_after_r2SCAN": {"cell_angstrom": [10.5, 10.5, 29.0], "elements": "Si O Si Si Si O O O O Si O O Si O O O O O Si O O Si O O Si Si O Si O Si O O O O Si O O Si O Si O O O Si Si O Si Si Si O Si O O O Si O O O O O O O O Si O O O O O Si O O O Hf Hf Hf Hf Hf Hf O Hf O Hf O O O O O Hf Hf O O O O Hf O O O Hf O O O O O Hf O O O O Hf Hf Hf Hf O O O O O O O O Hf O Hf O O O Hf O O O O Hf O O O O Hf O Hf O O Hf O Sr O O O O O O Sr Sr O Sr Sr O Sr Ho O Ho", "tags": "11110110001110111110001100100110001001000111100100111100011001000011011112122121111121212221122221111212121121221211221111211221112211222222122211111111111111111", "positions_angstrom": [[5.761, 8.853, 10.877], [9.4, 10.265, 12.265], [8.614, 4.314, 14.947], [2.558, 7.806, 9.366], [8.864, 7.868, 6.318], [0.341, 2.275, 12.104], [1.981, 7.59, 10.799], [5.533, 2.681, 6.655], [7.373, 4.471, 6.016], [2.384, 2.802, 8.871], [9.049, 3.024, 15.85], [9.318, 3.978, 10.36], [4.893, 5.91, 11.634], [10.433, 10.126, 8.546], [4.945, 10.254, 10.526], [8.731, 1.256, 9.692], [8.781, 8.193, 10.546], [3.273, 1.61, 9.648], [7.859, 7.575, 9.348], [9.747, 3.645, 5.367], [7.304, 3.575, 8.46], [9.928, 2.061, 5.747], [6.885, 6.679, 17.482], [2.402, 7.799, 15.763], [4.35, 5.27, 8.775], [6.373, 3.944, 7.166], [3.088, 9.376, 9.171], [0.784, 9.171, 7.534], [3.167, 4.187, 8.656], [1.844, 5.756, 12.693], [2.015, 5.036, 14.193], [6.188, 0.344, 5.637], [8.029, 0.079, 7.482], [1.421, 7.861, 8.22], [0.276, 3.424, 11.03], [2.064, 2.247, 7.408], [4.922, 0.519, 7.989], [6.116, 3.809, 13.52], [10.311, 8.581, 6.397], [8.949, 4.845, 6.148], [3.718, 6.763, 8.855], [0.952, 4.8, 11.66], [6.904, 9.603, 11.745], [8.554, 4.532, 9.03], [3.978, 0.174, 9.269], [1.906, 10.106, 6.851], [2.13, 1.106, 6.274], [8.438, 9.047, 11.991], [5.07, 1.144, 6.489], [5.334, 5.141, 7.507], [7.194, 0.522, 16.345], [8.399, 7.922, 13.113], [4.619, 3.569, 13.984], [7.933, 5.945, 9.614], [7.746, 10.481, 5.876], [3.649, 1.097, 5.691], [9.071, 6.394, 5.643], [5.103, 5.092, 10.211], [6.957, 4.427, 14.824], [9.815, 1.931, 7.376], [0.899, 1.515, 5.276], [4.996, 8.058, 15.572], [9.45, 4.824, 7.705], [9.256, 0.728, 8.315], [8.181, 7.773, 7.803], [7.981, 8.925, 5.437], [3.388, 5.679, 12.159], [6.909, 2.64, 12.763], [8.751, 1.072, 5.159], [3.587, 8.73, 14.985], [6.406, 8.27, 9.5], [1.064, 3.052, 9.681], [0.503, 1.464, 17.78], [7.421, 9.684, 22.999], [5.499, 8.146, 17.934], [9.171, 7.1, 21.9], [5.668, 1.848, 21.897], [3.927, 5.462, 19.311], [5.669, 7.098, 21.901], [5.596, 4.357, 19.525], [7.252, 5.626, 19.169], [8.274, 0.897, 17.548], [9.216, 2.696, 17.882], [3.894, 6.773, 17.777], [2.168, 10.979, 23.368], [9.148, 1.657, 19.75], [0.424, 5.691, 21.42], [2.156, 6.897, 19.754], [0.42, 9.687, 22.999], [2.169, 7.098, 21.904], [0.416, 10.941, 21.415], [2.082, 1.577, 19.789], [2.241, 4.364, 19.532], [3.918, 10.936, 21.413], [0.42, 4.434, 23.001], [7.421, 2.961, 21.609], [2.167, 3.285, 23.425], [5.635, 6.904, 19.738], [1.499, 0.518, 16.096], [3.84, 9.329, 17.802], [9.137, 6.276, 19.64], [9.171, 8.536, 23.426], [9.199, 9.486, 19.486], [5.669, 10.977, 23.37], [7.578, 10.54, 19.361], [0.421, 8.217, 21.609], [3.946, 4.093, 17.595], [2.075, 2.459, 16.11], [9.168, 10.977, 23.374], [3.92, 10.629, 19.356], [9.171, 1.849, 21.899], [3.92, 9.684, 22.998], [0.399, 10.571, 19.308], [2.169, 8.538, 23.428], [5.818, 1.572, 19.666], [10.707, 3.99, 18.151], [7.422, 10.934, 21.414], [3.919, 8.21, 21.612], [5.773, 9.526, 19.471], [0.838, 9.523, 17.38], [2.122, 9.519, 19.6], [5.522, 2.816, 18.098], [0.419, 2.969, 21.606], [2.159, 2.862, 18.144], [3.196, 10.283, 15.386], [7.421, 8.211, 21.61], [9.167, 5.727, 23.371], [2.198, 8.113, 18.006], [9.149, 5.805, 15.321], [0.57, 0.656, 14.417], [5.67, 3.285, 23.424], [3.916, 5.684, 21.418], [0.53, 5.619, 19.276], [9.211, 3.902, 13.505], [7.417, 5.685, 21.416], [3.919, 2.962, 21.61], [5.668, 5.726, 23.373], [3.918, 4.433, 23.001], [9.171, 3.285, 23.427], [2.167, 1.85, 21.896], [7.598, 3.828, 18.191], [5.67, 8.536, 23.424], [7.42, 4.433, 22.999], [2.169, 5.728, 23.38], [9.084, 5.896, 12.174], [0.797, 6.928, 13.141], [6.15, 1.743, 16.5], [6.043, 5.253, 12.58], [3.388, 8.598, 13.418], [7.89, 0.244, 14.932], [6.77, 9.583, 17.055], [7.507, 7.93, 15.319], [4.3, 5.539, 15.579], [0.83, 6.6, 17.545], [2.44, 2.63, 13.794], [6.753, 1.643, 10.666], [3.83, 1.599, 18.027], [1.338, 9.246, 12.431], [9.228, 1.552, 13.644], [5.151, 7.519, 11.531], [0.755, 6.381, 15.377]]}, "notes_on_the_results": {"known_limit": "Where our DFT code holds a lanthanide's 4f shell in the core, it uses pslibrary's PAW files with an added f projector. That projector was set by agreement with VASP, so a repeat in VASP isn't wholly independent. "}, "run_times": ["melt and quench of 2 cells with the learned potential PET-MAD, 64 runs (161 atoms): 2,515 to 6,656 s each on 4 vCPUs (AMD EPYC, Intel Xeon).", "r²SCAN relaxation in our DFT code, 128 runs (161 atoms): 128 to 1,848 s each on 16 vCPUs (AMD EPYC, Intel Xeon).", "HSE06 single point in our DFT code, 4 runs (161 atoms): 502 to 836 s each on 16 vCPUs (AMD EPYC, Intel Xeon)."]}